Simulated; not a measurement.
{"series": "Hyperfine couplings: single H atoms in oxygen vacancies in amorphous In–Ga–Zn oxides with In:Zn = 2:1", "what_changes": "Ga's share of the cations, and the rate of cooling where the members' names differ in it", "about": "These values are gathered from the members' own records, and the series may have further members that aren't given here. A pair of members is compared in the methods that have both. The methods disagree on it if two put it in opposite orders, each by more than any stated margin, and it's otherwise too close to tell if one is within that margin. Signs are counted likewise. A percentage is null where the mean size is within the margin. Agreement between methods doesn't show that they're right.", "quantities": [{"quantity": "the mean over a film of the standard deviation of the whole ESR pattern at charge 0 (with one electron trapped on metals), in mT", "methods_and_checks": ["Plane-wave PAW DFT in VASP 6.6.1, with the potentials In_d, Ga_d_GW, Zn, O and H, at 450 eV, in a periodic amorphous cell of about 72 metal atoms, made self-consistent at the one k-point (¼, ¼, ¼). Each run begins with a rough one in PBEsol, which in a charged cell gives a BRMIX warning, as it starts from neutral atoms. Every run is a single point at a structure that r²SCAN relaxed in our DFT code, in a cell that a learned potential had quenched. A defect's structure is a minimum from a search about one site. It needn't be the lowest there, nor its charge the stable one. The cell has one defect for about 100 O, and a uniform background cancels any charge. Its O are matched to the perfect film's by the least movement, which also names any vacant site, and a distance from the defect is from the nearest of that site and its H. r²SCAN and LAK are meta-GGAs, and HSE06 is a screened hybrid. A hyperfine coupling, as ESR or ENDOR sees it, is between the cell's one unpaired electron and a nucleus, with the atoms at rest, scalar relativity and no spin–orbit coupling. It has an isotropic (Fermi contact) part and a dipolar one, and its principal values include both. The core's polarisation is included for O, and left out for the metals. The nuclear g-factors are 5.586 for ¹H, −0.758 for ¹⁷O, 1.231 for ¹¹⁵In, 1.344 for ⁶⁹Ga and 0.350 for ⁶⁷Zn, from PySCF's table. An atom's spin is that within its own sphere, so the atoms' spins add up to less than one, and H's small sphere holds only about 37% of a neutral H atom's. The spread is the share of the atoms over which the spin lies, by the participation ratio of their spins' sizes. The pattern's standard deviation is that in field of all the ESR lines together, resolved splittings included, from the couplings of all the cell's In, Ga and H, taken as those isotopes, over all directions, at a g of 2 and in a much greater field. It isn't one line's width, and where one nucleus gives most of it, ESR may see separate lines. In, Ga and Zn count as bonded to O within 2.65, 2.35 and 2.5 Å, and to H within 2.45, 2.2 and 2.25, and H to O within 1.3. Such a form is almost never the stable one, and many sites have none. Of about 2,100, 99% lay over the mean of the two neighbouring charges in HSE06, and a neutral H atom by 1.7 to 3.2 eV. In eight small radicals in r²SCAN, each element's largest principal values were on average within 3% of those of PySCF with all electrons. In another, whose spin lies in a p orbital of O, r²SCAN's isotropic part there was 50% too large, and HSE06's 4%. At a Zn with spin in its d shell, the core's term that is left out can exceed the isotropic coupling. In six defects' cells in r²SCAN, four k-points moved the largest isotropic coupling by at most 3%, though in three the gap closed, so a larger cell, which wasn't tried, might not hold the electron so. LAK's and HSE06's values are at r²SCAN's structure, and would differ at their own. No second code has repeated a film. Against the largest principal values at ten nuclei, of interstitial Zn in ZnSe, H in CaF₂, muonium in MgO and the radicals ZnH, GaO and InO, HSE06's median miss was 5%, with eight within 30%, which passes our bars of 15% and three quarters. r²SCAN's was 5%, and LAK's 6%. But the only Ga and In among them, in GaO and InO, were 46 and 68% too small in HSE06, 30 and 44% in r²SCAN, and 10 and 12% in LAK. We found no measured coupling of a vacancy, or in a film. Sites with no such form, which can be most of them, give no value. Two sites that lead to one form count once, and a quantity is over those that have it in all its methods. The methods share their atoms, so they can agree on a difference that is only the sample's scatter."], "members": [{"member": "In:Ga:Zn = 2:0:1, cooled at 30 K/ps", "note": "Over 11 values, with a standard error of about 35.3. In 9, the form is shallow in r²SCAN, and may ionise in a larger cell. In 3, the form relaxes to another structure in HSE06. In 2, the form is a separate and much higher structure. In 1, the form relaxes to another structure in HSE06, and ionises. In 2, the form lies over another that a wider search found at its site.", "r²SCAN": 299.2, "LAK": 310.6, "HSE06": 319.9}, {"member": "In:Ga:Zn = 2:1:1, cooled at 10 K/ps", "note": "Over 12 values, with a standard error of about 62.7. In 4, the form lies over another that a wider search found at its site. In 6, the form is shallow in r²SCAN, and may ionise in a larger cell. In 1, the form is a separate and much higher structure. In 1, the form relaxes to another structure in HSE06, and ionises.", "r²SCAN": 265.5, "LAK": 272.0, "HSE06": 279.8}, {"member": "In:Ga:Zn = 2:3:1, cooled at 10 K/ps", "note": "Over 22 values, with a standard error of about 43.0. In 5, the form lies over another that a wider search found at its site. In 1, the form relaxes to another structure in HSE06. In 9, the form is shallow in r²SCAN, and may ionise in a larger cell. In 3, the form is a separate and much higher structure.", "r²SCAN": 239.7, "LAK": 245.7, "HSE06": 256.0}], "agreement": {"margin": 88.7, "all methods": {"on_each_member's_sign": {"agree": 3, "disagree": 0}, "on_each_pair's_order": {"agree": 0, "disagree": 0, "too_close_to_tell": 3}}, "LAK against r²SCAN": {"on_each_member's_sign": {"agree": 3, "disagree": 0}, "on_each_pair's_order": {"agree": 0, "disagree": 0, "too_close_to_tell": 3}, "mean_difference": 7.97, "mean_absolute_difference_as_percent_of_the_mean_size": 3.0, "mean_absolute_difference_in_changes_between_members_as_percent_of_their_mean_size": null}, "HSE06 against r²SCAN": {"on_each_member's_sign": {"agree": 3, "disagree": 0}, "on_each_pair's_order": {"agree": 0, "disagree": 0, "too_close_to_tell": 3}, "mean_difference": 17.1, "mean_absolute_difference_as_percent_of_the_mean_size": 6.4, "mean_absolute_difference_in_changes_between_members_as_percent_of_their_mean_size": null}}}, {"quantity": "the mean over a film of ¹H's isotropic coupling at an H that isn't a hydroxyl's at charge 0 (with one electron trapped on metals), in MHz", "methods_and_checks": ["Plane-wave PAW DFT in VASP 6.6.1, with the potentials In_d, Ga_d_GW, Zn, O and H, at 450 eV, in a periodic amorphous cell of about 72 metal atoms, made self-consistent at the one k-point (¼, ¼, ¼). Each run begins with a rough one in PBEsol, which in a charged cell gives a BRMIX warning, as it starts from neutral atoms. Every run is a single point at a structure that r²SCAN relaxed in our DFT code, in a cell that a learned potential had quenched. A defect's structure is a minimum from a search about one site. It needn't be the lowest there, nor its charge the stable one. The cell has one defect for about 100 O, and a uniform background cancels any charge. Its O are matched to the perfect film's by the least movement, which also names any vacant site, and a distance from the defect is from the nearest of that site and its H. r²SCAN and LAK are meta-GGAs, and HSE06 is a screened hybrid. A hyperfine coupling, as ESR or ENDOR sees it, is between the cell's one unpaired electron and a nucleus, with the atoms at rest, scalar relativity and no spin–orbit coupling. It has an isotropic (Fermi contact) part and a dipolar one, and its principal values include both. The core's polarisation is included for O, and left out for the metals. The nuclear g-factors are 5.586 for ¹H, −0.758 for ¹⁷O, 1.231 for ¹¹⁵In, 1.344 for ⁶⁹Ga and 0.350 for ⁶⁷Zn, from PySCF's table. An atom's spin is that within its own sphere, so the atoms' spins add up to less than one, and H's small sphere holds only about 37% of a neutral H atom's. The spread is the share of the atoms over which the spin lies, by the participation ratio of their spins' sizes. The pattern's standard deviation is that in field of all the ESR lines together, resolved splittings included, from the couplings of all the cell's In, Ga and H, taken as those isotopes, over all directions, at a g of 2 and in a much greater field. It isn't one line's width, and where one nucleus gives most of it, ESR may see separate lines. In, Ga and Zn count as bonded to O within 2.65, 2.35 and 2.5 Å, and to H within 2.45, 2.2 and 2.25, and H to O within 1.3. Such a form is almost never the stable one, and many sites have none. Of about 2,100, 99% lay over the mean of the two neighbouring charges in HSE06, and a neutral H atom by 1.7 to 3.2 eV. In eight small radicals in r²SCAN, each element's largest principal values were on average within 3% of those of PySCF with all electrons. In another, whose spin lies in a p orbital of O, r²SCAN's isotropic part there was 50% too large, and HSE06's 4%. At a Zn with spin in its d shell, the core's term that is left out can exceed the isotropic coupling. In six defects' cells in r²SCAN, four k-points moved the largest isotropic coupling by at most 3%, though in three the gap closed, so a larger cell, which wasn't tried, might not hold the electron so. LAK's and HSE06's values are at r²SCAN's structure, and would differ at their own. No second code has repeated a film. Against the largest principal values at ten nuclei, of interstitial Zn in ZnSe, H in CaF₂, muonium in MgO and the radicals ZnH, GaO and InO, HSE06's median miss was 5%, with eight within 30%, which passes our bars of 15% and three quarters. r²SCAN's was 5%, and LAK's 6%. But the only Ga and In among them, in GaO and InO, were 46 and 68% too small in HSE06, 30 and 44% in r²SCAN, and 10 and 12% in LAK. We found no measured coupling of a vacancy, or in a film. Sites with no such form, which can be most of them, give no value. Two sites that lead to one form count once, and a quantity is over those that have it in all its methods. The methods share their atoms, so they can agree on a difference that is only the sample's scatter."], "members": [{"member": "In:Ga:Zn = 2:0:1, cooled at 30 K/ps", "note": "Over 11 values, with a standard error of about 20. In 9, the form is shallow in r²SCAN, and may ionise in a larger cell. In 3, the form relaxes to another structure in HSE06. In 2, the form is a separate and much higher structure. In 1, the form relaxes to another structure in HSE06, and ionises. In 2, the form lies over another that a wider search found at its site.", "r²SCAN": 87.0, "LAK": 78.0, "HSE06": 77.0}, {"member": "In:Ga:Zn = 2:1:1, cooled at 10 K/ps", "note": "Over 12 values, with a standard error of about 22. In 4, the form lies over another that a wider search found at its site. In 6, the form is shallow in r²SCAN, and may ionise in a larger cell. In 1, the form is a separate and much higher structure. In 1, the form relaxes to another structure in HSE06, and ionises.", "r²SCAN": 91.0, "LAK": 83.0, "HSE06": 82.0}, {"member": "In:Ga:Zn = 2:3:1, cooled at 10 K/ps", "note": "Over 22 values, with a standard error of about 20. In 5, the form lies over another that a wider search found at its site. In 1, the form relaxes to another structure in HSE06. In 9, the form is shallow in r²SCAN, and may ionise in a larger cell. In 3, the form is a separate and much higher structure."}]}, {"quantity": "the mean over a film of ¹¹⁵In's isotropic coupling at the metal with the most spin at charge 0 (with one electron trapped on metals), in MHz", "methods_and_checks": ["Plane-wave PAW DFT in VASP 6.6.1, with the potentials In_d, Ga_d_GW, Zn, O and H, at 450 eV, in a periodic amorphous cell of about 72 metal atoms, made self-consistent at the one k-point (¼, ¼, ¼). Each run begins with a rough one in PBEsol, which in a charged cell gives a BRMIX warning, as it starts from neutral atoms. Every run is a single point at a structure that r²SCAN relaxed in our DFT code, in a cell that a learned potential had quenched. A defect's structure is a minimum from a search about one site. It needn't be the lowest there, nor its charge the stable one. The cell has one defect for about 100 O, and a uniform background cancels any charge. Its O are matched to the perfect film's by the least movement, which also names any vacant site, and a distance from the defect is from the nearest of that site and its H. r²SCAN and LAK are meta-GGAs, and HSE06 is a screened hybrid. A hyperfine coupling, as ESR or ENDOR sees it, is between the cell's one unpaired electron and a nucleus, with the atoms at rest, scalar relativity and no spin–orbit coupling. It has an isotropic (Fermi contact) part and a dipolar one, and its principal values include both. The core's polarisation is included for O, and left out for the metals. The nuclear g-factors are 5.586 for ¹H, −0.758 for ¹⁷O, 1.231 for ¹¹⁵In, 1.344 for ⁶⁹Ga and 0.350 for ⁶⁷Zn, from PySCF's table. An atom's spin is that within its own sphere, so the atoms' spins add up to less than one, and H's small sphere holds only about 37% of a neutral H atom's. The spread is the share of the atoms over which the spin lies, by the participation ratio of their spins' sizes. The pattern's standard deviation is that in field of all the ESR lines together, resolved splittings included, from the couplings of all the cell's In, Ga and H, taken as those isotopes, over all directions, at a g of 2 and in a much greater field. It isn't one line's width, and where one nucleus gives most of it, ESR may see separate lines. In, Ga and Zn count as bonded to O within 2.65, 2.35 and 2.5 Å, and to H within 2.45, 2.2 and 2.25, and H to O within 1.3. Such a form is almost never the stable one, and many sites have none. Of about 2,100, 99% lay over the mean of the two neighbouring charges in HSE06, and a neutral H atom by 1.7 to 3.2 eV. In eight small radicals in r²SCAN, each element's largest principal values were on average within 3% of those of PySCF with all electrons. In another, whose spin lies in a p orbital of O, r²SCAN's isotropic part there was 50% too large, and HSE06's 4%. At a Zn with spin in its d shell, the core's term that is left out can exceed the isotropic coupling. In six defects' cells in r²SCAN, four k-points moved the largest isotropic coupling by at most 3%, though in three the gap closed, so a larger cell, which wasn't tried, might not hold the electron so. LAK's and HSE06's values are at r²SCAN's structure, and would differ at their own. No second code has repeated a film. Against the largest principal values at ten nuclei, of interstitial Zn in ZnSe, H in CaF₂, muonium in MgO and the radicals ZnH, GaO and InO, HSE06's median miss was 5%, with eight within 30%, which passes our bars of 15% and three quarters. r²SCAN's was 5%, and LAK's 6%. But the only Ga and In among them, in GaO and InO, were 46 and 68% too small in HSE06, 30 and 44% in r²SCAN, and 10 and 12% in LAK. We found no measured coupling of a vacancy, or in a film. Sites with no such form, which can be most of them, give no value. Two sites that lead to one form count once, and a quantity is over those that have it in all its methods. The methods share their atoms, so they can agree on a difference that is only the sample's scatter."], "members": [{"member": "In:Ga:Zn = 2:0:1, cooled at 30 K/ps", "note": "Over 11 values, with a standard error of about 397. In 9, the form is shallow in r²SCAN, and may ionise in a larger cell. In 3, the form relaxes to another structure in HSE06. In 2, the form is a separate and much higher structure. In 1, the form relaxes to another structure in HSE06, and ionises. In 2, the form lies over another that a wider search found at its site.", "r²SCAN": 2700.0, "LAK": 2815.0, "HSE06": 2891.0}, {"member": "In:Ga:Zn = 2:1:1, cooled at 10 K/ps", "note": "Over 7 values, with a standard error of about 831. In 2, the form lies over another that a wider search found at its site. In 5, the form is shallow in r²SCAN, and may ionise in a larger cell.", "r²SCAN": 3488.0, "LAK": 3606.0, "HSE06": 3699.0}, {"member": "In:Ga:Zn = 2:3:1, cooled at 10 K/ps", "note": "Over 9 values, with a standard error of about 725. In 3, the form lies over another that a wider search found at its site. In 1, the form relaxes to another structure in HSE06. In 4, the form is shallow in r²SCAN, and may ionise in a larger cell."}]}, {"quantity": "the mean over a film of ⁶⁹Ga's isotropic coupling at the metal with the most spin at charge 0 (with one electron trapped on metals), in MHz", "methods_and_checks": ["Plane-wave PAW DFT in VASP 6.6.1, with the potentials In_d, Ga_d_GW, Zn, O and H, at 450 eV, in a periodic amorphous cell of about 72 metal atoms, made self-consistent at the one k-point (¼, ¼, ¼). Each run begins with a rough one in PBEsol, which in a charged cell gives a BRMIX warning, as it starts from neutral atoms. Every run is a single point at a structure that r²SCAN relaxed in our DFT code, in a cell that a learned potential had quenched. A defect's structure is a minimum from a search about one site. It needn't be the lowest there, nor its charge the stable one. The cell has one defect for about 100 O, and a uniform background cancels any charge. Its O are matched to the perfect film's by the least movement, which also names any vacant site, and a distance from the defect is from the nearest of that site and its H. r²SCAN and LAK are meta-GGAs, and HSE06 is a screened hybrid. A hyperfine coupling, as ESR or ENDOR sees it, is between the cell's one unpaired electron and a nucleus, with the atoms at rest, scalar relativity and no spin–orbit coupling. It has an isotropic (Fermi contact) part and a dipolar one, and its principal values include both. The core's polarisation is included for O, and left out for the metals. The nuclear g-factors are 5.586 for ¹H, −0.758 for ¹⁷O, 1.231 for ¹¹⁵In, 1.344 for ⁶⁹Ga and 0.350 for ⁶⁷Zn, from PySCF's table. An atom's spin is that within its own sphere, so the atoms' spins add up to less than one, and H's small sphere holds only about 37% of a neutral H atom's. The spread is the share of the atoms over which the spin lies, by the participation ratio of their spins' sizes. The pattern's standard deviation is that in field of all the ESR lines together, resolved splittings included, from the couplings of all the cell's In, Ga and H, taken as those isotopes, over all directions, at a g of 2 and in a much greater field. It isn't one line's width, and where one nucleus gives most of it, ESR may see separate lines. In, Ga and Zn count as bonded to O within 2.65, 2.35 and 2.5 Å, and to H within 2.45, 2.2 and 2.25, and H to O within 1.3. Such a form is almost never the stable one, and many sites have none. Of about 2,100, 99% lay over the mean of the two neighbouring charges in HSE06, and a neutral H atom by 1.7 to 3.2 eV. In eight small radicals in r²SCAN, each element's largest principal values were on average within 3% of those of PySCF with all electrons. In another, whose spin lies in a p orbital of O, r²SCAN's isotropic part there was 50% too large, and HSE06's 4%. At a Zn with spin in its d shell, the core's term that is left out can exceed the isotropic coupling. In six defects' cells in r²SCAN, four k-points moved the largest isotropic coupling by at most 3%, though in three the gap closed, so a larger cell, which wasn't tried, might not hold the electron so. LAK's and HSE06's values are at r²SCAN's structure, and would differ at their own. No second code has repeated a film. Against the largest principal values at ten nuclei, of interstitial Zn in ZnSe, H in CaF₂, muonium in MgO and the radicals ZnH, GaO and InO, HSE06's median miss was 5%, with eight within 30%, which passes our bars of 15% and three quarters. r²SCAN's was 5%, and LAK's 6%. But the only Ga and In among them, in GaO and InO, were 46 and 68% too small in HSE06, 30 and 44% in r²SCAN, and 10 and 12% in LAK. We found no measured coupling of a vacancy, or in a film. Sites with no such form, which can be most of them, give no value. Two sites that lead to one form count once, and a quantity is over those that have it in all its methods. The methods share their atoms, so they can agree on a difference that is only the sample's scatter."], "members": [{"member": "In:Ga:Zn = 2:1:1, cooled at 10 K/ps", "note": "Over 5 values, with a standard error of about 341. In 2, the form lies over another that a wider search found at its site. In 1, the form is shallow in r²SCAN, and may ionise in a larger cell. In 1, the form is a separate and much higher structure. In 1, the form relaxes to another structure in HSE06, and ionises."}, {"member": "In:Ga:Zn = 2:3:1, cooled at 10 K/ps", "note": "Over 13 values, with a standard error of about 262. In 5, the form is shallow in r²SCAN, and may ionise in a larger cell. In 3, the form is a separate and much higher structure. In 2, the form lies over another that a wider search found at its site."}]}]}